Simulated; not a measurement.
{"formula": "AgAlS2", "space_group": "I-42d", "property": "point defect", "of": {"defect": "S on Al's site"}, "method": {"name": "HSE06 supercell at one k-point, with the atoms held where r²SCAN left them after a search in PBEsol, and corrected for its size", "program": "VASP 6.6.1, with our DFT code for the band gap and the permittivities, and pydefect 0.10.1 for the correction", "known_error": "This sort of defect wasn't checked systematically, but donors' levels deeper than 0.1 eV were 0.3 eV from measured ones on average, and anion vacancies' 0.5 eV."}, "notes": ["Charges from +3 to −3 were calculated, in a supercell of 48 atoms whose images lie 10.4 Å apart. There, at one mean-value k-point, away from Γ, VASP relaxed 24 defect structures with PBEsol, and then, with r²SCAN, the best at each charge that the defect held. A relaxation stops, often at its first step in the second functional, once it is predicted to gain under 4 meV more in the first or 8 meV in the second, and that gain is counted. One that runs out of steps may have up to 50 meV left. The size correction (after Kumagai and Oba) uses a static permittivity of 7.5 to 7.7 by axis.", "Only the nearest neighbours are listed, so longer bonds may be left out.", "The remaining notes are on the crystal's structure and ground state.", "r²SCAN puts Cu's and Ag's filled d levels too high, so such a compound's gap is typically 0.6 to 1.1 eV too narrow, and can close."], "caution": "Some of these results are doubtful; see the notes after them.", "structure": {"cell": {"a": 5.732, "c": 10.34}, "sites": [["Ag", "4a", 0, 0, 0], ["Al", "4b", 0, 0, 0.5], ["S", "8d", 0.2953, 0.25, 0.125]], "relaxed_in": "r²SCAN", "starting_structure": "a measured one from the Crystallography Open Database"}, "values": {"host_band_gap_eV": 3.15, "stable_charges": null, "transition_levels": [{"charges": "+2/+1", "above_valence_band_eV": null, "below_conduction_band_eV": null}, {"charges": "+1/0", "above_valence_band_eV": 0.49, "below_conduction_band_eV": 2.66}, {"charges": "0/-1", "above_valence_band_eV": 1.37, "below_conduction_band_eV": 1.79}, {"charges": "-1/-3", "above_valence_band_eV": 2.53, "below_conduction_band_eV": 0.62}]}, "ground_state": {"method": "r²SCAN", "program": "our DFT code", "energy_above_hull_meV_per_atom": 0, "magnetic_order": "none"}, "notes_on_the_results": {"notes": ["VASP then ran HSE06 on seven of the defect's structures and on the perfect cell, with the atoms held. Those are the states that were stable in r²SCAN or might become so, and the hybrid hasn't tested any other charge. The valence-band top is the perfect cell's highest level, moved by r²SCAN's step from its k-point to the true top, and the gap of 3.2 eV is HSE06's by our DFT code.", "The study in r²SCAN has these doubts. A separate search, for the crystal's doping limits, found this defect lower, with a formation energy at the valence-band top of 1.38 eV at a charge of +2. So which charges are stable isn't settled, nor is any level or energy that this undercuts. The hybrid ran only on its structures, so a level beside a charge of +2 isn't settled here either.", "As the Fermi level rises through the gap, the defect's charge seems to go from +2 to +1, then 0, then −1, then −3. (+2/+1) isn't settled, and came out 0.18 eV above the valence-band top and 2.97 eV below the conduction-band bottom. (+1/0) lies 0.49 eV above the valence-band top and 2.66 eV below the conduction-band bottom. (0/−1) lies 1.37 eV above the valence-band top and 1.79 eV below the conduction-band bottom. (−1/−3) lies 2.53 eV above the valence-band top and 0.62 eV below the conduction-band bottom. It takes more than one electron at once, but there the charge −2 lies 0.02 eV higher, so near that a negative U isn't shown.", "Counting from the valence-band top, the study from r²SCAN's energies, in the same gap, has (+1/0) at 0.75 eV; (0/−1) at 1.43 eV; (−1/−2) at 2.42 eV; (−2/−3) at 2.63 eV. Not all of that study's levels are settled.", "At a charge of +2, with one unpaired electron and 59% of the atoms' spin on two S, it has 2 S at 2.07 to 2.12 Å, where Al had 4 S at 2.26 Å. At a charge of +1, it has 4 S at 2.19 to 2.46 Å, where Al had 4 S at 2.26 Å. At a charge of 0, with one unpaired electron and 65% of the atoms' spin on two S, it has 2 S at 2.09 to 2.16 Å, where Al had 4 S at 2.26 Å, and lies 1.2 Å off the site. At a charge of −1, it has 3 S at 2.11 to 2.52 Å, where Al had 4 S at 2.26 Å, and lies 0.9 Å off the site. At a charge of −3, it has 1 S at 2.12 Å and 1 Al at 2.20 Å, where Al had 4 S at 2.26 Å, and lies 1.8 Å off the site, and one S atom has moved 1.1 Å away from the defect's site.", "That near the valence-band top, and at so high a charge, (+2/+1) may not lie in the gap at all, given the error of the correction for the cell's size.", "HSE06 often makes so wide a gap too narrow, by a few tenths of an eV or, in the widest, by over 2 eV, so levels may lie further from one edge or both than is given, and one just inside the true gap may be missed."]}, "run_times": {"this_property": ["Our DFT code, r²SCAN single point (8 atoms, 75 k-points): 3 s on 4 vCPUs (AMD EPYC).", "Our DFT code, HSE06 single point with band energies (8 atoms, 75 k-points, bands at 2 k-points): 19 s on 16 vCPUs (AMD EPYC).", "Our DFT code, r²SCAN single point with band energies (8 atoms, 5×5×5 k-mesh, bands at 4 k-points): 4 s on 4 vCPUs (AMD EPYC).", "Our DFT code, r²SCAN DFPT Γ-point phonons, permittivity and Born charges with their ground state (8 atoms, 5×5×5 k-mesh, 5×5×5 k-mesh for the density and further k-points of its own for the field's response): 40 s on 16 vCPUs (Intel Xeon).", "pydefect, finite-size charge corrections, 40 runs: 2 to 3 s each on 4 vCPUs, summing to 82 s.", "Its runs, timed or not, include those on the perfect crystal, and the semilocal search for the defect's structures."]}}